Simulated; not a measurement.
{"formula": "C17H11NO", "space_group": "P-1", "property": "spin–orbit splittings at the band edges", "method": {"name": "r²SCAN with spin–orbit coupling", "program": "dft", "known_error": "In our tests on 11 semiconductors with no atom heavier than tellurium, r²SCAN's split-off energies were typically 5% under the measured ones (in Carrier and Wei, arXiv:cond-mat/0403409), while its gaps are usually too narrow, and its spin splittings have had only one test against measurement (Sakano et al., arXiv:1205.3005)."}, "notes": ["The bands, and so the gap, were made self-consistent with spin–orbit coupling, with no atom moved.", "The crystal has an inversion, which with time reversal keeps every level twofold, so no band's spins are split.", "Coordinates of k are in the reciprocal axes of the conventional cell.", "The remaining notes are on the crystal's structure and ground state.", "In a crystal of molecules, the gap in r²SCAN+rVV10 was typically 35 to 45% narrower than by G₀W₀ in our tests."], "structure": {"cell": {"a": 3.819, "b": 10.686, "c": 14.723, "alpha": 74.14, "beta": 86.53, "gamma": 83.34}, "sites": [["C", "2i", 0.0243, 0.0347, 0.2071], ["C", "2i", 0.0298, 0.3965, 0.4184], ["C", "2i", 0.079, 0.3888, 0.3251], ["C", "2i", 0.0825, 0.5109, 0.752], ["C", "2i", 0.1163, 0.9366, 0.2884], ["C", "2i", 0.1145, 0.5024, 0.8452], ["C", "2i", 0.1262, 0.0156, 0.1192], ["C", "2i", 0.1768, 0.2966, 0.4917], ["C", "2i", 0.2799, 0.2796, 0.3067], ["C", "2i", 0.3068, 0.8206, 0.2823], ["C", "2i", 0.3181, 0.9002, 0.1122], ["C", "2i", 0.314, 0.3801, 0.8846], ["C", "2i", 0.3736, 0.1879, 0.4732], ["C", "2i", 0.4099, 0.8008, 0.1939], ["C", "2i", 0.3933, 0.3203, 0.8122], ["C", "2i", 0.4242, 0.1802, 0.3804], ["C", "2i", 0.4318, 0.3358, 0.9776], ["H", "2i", 0.0169, 0.5746, 0.8818], ["H", "2i", 0.0383, 0.95, 0.3575], ["H", "2i", 0.0567, 0.0925, 0.056], ["H", "2i", 0.1315, 0.5207, 0.5666], ["H", "2i", 0.1268, 0.8746, 0.7889], ["H", "2i", 0.1353, 0.303, 0.5639], ["H", "2i", 0.3251, 0.2736, 0.2344], ["H", "2i", 0.3748, 0.744, 0.3458], ["H", "2i", 0.402, 0.8879, 0.0433], ["H", "2i", 0.4199, 0.9033, 0.635], ["H", "2i", 0.4914, 0.1106, 0.5305], ["O", "2i", 0.2523, 0.4005, 0.7321], ["N", "2i", 0.4707, 0.6978, 0.9456]], "relaxed_in": "r²SCAN+rVV10", "starting_structure": "a measured one from the Crystallography Open Database"}, "values": {"r²SCAN_gap_without_the_coupling_eV": 2.28, "r²SCAN_gap_with_the_coupling_eV": 2.28, "valence_top_at": "zone-boundary point k = (0.5, 0.5, 0)", "conduction_bottom_at": "zone-boundary point k = (0.5, 0.5, 0.5)", "valence_spin_splitting_meV": 0, "valence_spin_splitting_coefficient_α_eV_Å": 0, "conduction_spin_splitting_meV": 0, "conduction_spin_splitting_coefficient_α_eV_Å": 0}, "ground_state": {"method": "r²SCAN+rVV10", "program": "dft", "energy_above_hull_meV_per_atom": 231, "magnetic_order": "none"}, "notes_on_the_results": {"notes": ["Without the coupling, neither edge is a threefold level that lies clear of the other bands, so no split-off energy is given.", "The remaining notes are on the crystal's structure and ground state.", "Its volume ends 9% smaller than in the measured structure from which it began. The calculation leaves out thermal and zero-point expansion."]}, "run_times": {"this_property": ["r²SCAN single point, 2 runs (60 atoms): 9 s (20 k-points) and 53 s (72 k-points) on 16 vCPUs (Intel Xeon).", "r²SCAN single point with band energies, 2 runs (60 atoms, 20 k-points): 32 s (bands at 32 k-points) and 33 s (bands at 73 k-points) on 16 vCPUs (Intel Xeon).", "r²SCAN+SOC single point with band energies (60 atoms, 20 k-points, with a search for the band edges over many further k-points): 18 s on 16 vCPUs (AMD EPYC).", "Together these used 39 vCPU-minutes."]}}